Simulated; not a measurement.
{"formula": "Co2Te3O7(SeO3)", "space_group": "Pnma", "property": "effective masses", "method": {"name": "r²SCAN+U without spin–orbit coupling or phonons, as the bare bands' conductivity masses, averaged over each edge's carriers at 300 K", "program": "The DFT code and BoltzTraP2 26.3.1"}, "notes": ["A carrier's mass is the harmonic mean over directions.", "The distance to the next band is the least at one k-point, among the states within 0.1 eV of the edge.", "Spin–orbit coupling on its heavy atoms can change the masses markedly.", "The moments are held in their order, which a real crystal may have lost at 300 K. Another order, even of nearly the same energy, can halve or double a heavy mass.", "These masses can depend strongly on the U, and with the same U two codes differed by a quarter in one of our tests. Real carriers in such a crystal may hop as small polarons, which are left out.", "The remaining notes are on the crystal's structure and ground state.", "In our tests on oxides, the gap in r²SCAN with a U missed measured ones by 0.5 eV on average, and was about as often too wide as too narrow.", "With spin–orbit coupling a gap in r²SCAN+U is usually too narrow, so it needn't be nearer the real one than the gap without.", "r²SCAN+U can choose the wrong magnetic order, or give one to a crystal that really has none."], "caution": "Some of these results are doubtful; see the notes after them.", "values": {"electron_mass_mₑ": 1.5, "electron_masses_by_direction_mₑ": {"along b": 0.85, "along a": 1.3, "along c": 44}, "electron_density_of_states_mass_mₑ": 2.4, "effective_density_of_conduction_states_at_300_K_per_cm3": 9.6e+19, "conduction_bottom_at": "Γ", "distance_to_the_next_conduction_band_of_its_spin_eV": 0.02, "hole_mass_mₑ": 5.0, "hole_masses_by_direction_mₑ": {"along a": 3.1, "along b": 5.6, "along c": 9.5}, "hole_density_of_states_mass_mₑ": 3.7, "effective_density_of_valence_states_at_300_K_per_cm3": 1.8e+20, "valence_top_at": "Γ", "distance_to_the_next_valence_band_of_its_spin_eV": 0.0}, "structure": {"cell": {"a": 9.046, "b": 12.184, "c": 8.405}, "sites": [["Co", "8d", 0.0159, 0.1226, 0.0201], ["Te", "4c", 0.0984, 0.25, 0.6931], ["Te", "8d", 0.1536, 0.5146, 0.342], ["Se", "4c", 0.3224, 0.25, 0.1914], ["O", "4c", 0.1338, 0.25, 0.1659], ["O", "4c", 0.4726, 0.25, 0.6277], ["O", "8d", 0.0211, 0.6319, 0.4074], ["O", "8d", 0.1165, 0.5117, 0.1218], ["O", "8d", 0.1558, 0.6394, 0.8173], ["O", "8d", 0.1821, 0.1078, 0.8423]], "relaxed_in": "r²SCAN+U (U = 2.3 eV on Co)", "starting_structure": "a calculated one from the Open Quantum Materials Database"}, "ground_state": {"method": "r²SCAN+U", "program": "dft", "energy_above_hull_meV_per_atom": 0, "magnetic_order": "antiferromagnetic"}, "notes_on_the_results": {"notes": ["The remaining notes are on the crystal's structure and ground state.", "The ground state's band edges weren't searched for again with spin–orbit coupling, so its gap with that may be too wide."], "on_the_method": {"known_error": "We have no test on magnets or on bands as narrow as its holes', whose masses depend strongly on the functional and the U, and whose real carriers often hop as small polarons."}}, "run_times": {"this_property": ["r²SCAN+U single point with band energies, 8 runs (64 atoms, 54 k-points, spin-polarised): from 3.5 min (bands at 26 k-points) to 12 min (bands at 174 k-points) on 16 vCPUs (Intel Xeon), summing to 69 min.", "BoltzTraP2, band interpolation and Boltzmann transport (64 atoms, 34 bands, 429 irreducible k-points): 5 s on 4 vCPUs (AMD EPYC).", "Together these used 19 vCPU-hours."]}}